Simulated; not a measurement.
{"series": "desorption of a radical, as the face changes (reaction: NH₂* → NH₂(g); crystal: 4H-SiC; cover of the other sites: H; other atom's group: H)", "what_changes": "the face", "about": "These values are gathered from the members' own records, and the series may have further members that aren't given here. A pair of members is compared in the methods that have both. The methods disagree on it if two put it in opposite orders, each by more than any stated margin, and it's otherwise too close to tell if one is within that margin. Signs are counted likewise. A percentage is null where the mean size is within the margin. Agreement between methods doesn't show that they're right.", "quantities": [{"quantity": "the desorption energy, in eV", "methods_and_checks": ["Plane-wave PAW DFT on slabs in the DFT code, with no zero-point terms. A learned potential proposed the structures, r²SCAN+rVV10 converged them, and any other method is a single point on those. Too few measurements were found to check this sort of step. Against the measured barrier to methyl's desorption from GaAs(001), whose face and coverage needn't be ours, r²SCAN+rVV10 was 0.37 eV too low (19% of its size). On the same structures the error was 0.26 eV (13%) in HSE06-D3(BJ), 0.36 eV (18%) in rev-vdW-DF2, 0.74 eV (38%) in RPBE. RPBE has no dispersion term, so can put a state that dispersion binds, as it does a large adsorbed molecule, far too high. The methods' agreement is therefore also counted without it."], "members": [{"member": "(000-1) with bilayer steps, at a surface Si atom at a step's edge", "r²SCAN+rVV10": 4.42, "HSE06-D3(BJ)": 4.56, "rev-vdW-DF2": 4.47, "RPBE": 3.86, "ωB97M-V": 4.82}, {"member": "(000-1), at a surface C atom", "r²SCAN+rVV10": 3.31, "HSE06-D3(BJ)": 3.52, "rev-vdW-DF2": 3.59, "RPBE": 2.97, "ωB97M-V": 3.71}, {"member": "(0001) with bilayer steps, at a surface C atom at a step's edge", "r²SCAN+rVV10": 3.01, "HSE06-D3(BJ)": 3.26, "rev-vdW-DF2": 3.31, "RPBE": 2.63, "ωB97M-V": 3.38}, {"member": "(0001), at a surface Si atom", "r²SCAN+rVV10": 4.59, "HSE06-D3(BJ)": 4.73, "rev-vdW-DF2": 4.64, "RPBE": 4.02, "ωB97M-V": 4.99}, {"member": "(11-20), at a surface Si atom", "r²SCAN+rVV10": 4.46, "HSE06-D3(BJ)": 4.61, "rev-vdW-DF2": 4.52, "RPBE": 3.91, "ωB97M-V": 4.86}], "agreement": {"margin": 0.03, "all methods but RPBE": {"on_each_member's_sign": {"agree": 5, "disagree": 0}, "on_each_pair's_order": {"agree": 10, "disagree": 0}}, "all methods": {"on_each_member's_sign": {"agree": 5, "disagree": 0}, "on_each_pair's_order": {"agree": 10, "disagree": 0}}, "HSE06-D3(BJ) against r²SCAN+rVV10": {"on_each_member's_sign": {"agree": 5, "disagree": 0}, "on_each_pair's_order": {"agree": 10, "disagree": 0}, "mean_difference": 0.178, "mean_absolute_difference_as_percent_of_the_mean_size": 4.5, "mean_absolute_difference_in_changes_between_members_as_percent_of_their_mean_size": 6.7}, "rev-vdW-DF2 against r²SCAN+rVV10": {"on_each_member's_sign": {"agree": 5, "disagree": 0}, "on_each_pair's_order": {"agree": 10, "disagree": 0}, "mean_difference": 0.148, "mean_absolute_difference_as_percent_of_the_mean_size": 3.7, "mean_absolute_difference_in_changes_between_members_as_percent_of_their_mean_size": 16.9}, "ωB97M-V against r²SCAN+rVV10": {"on_each_member's_sign": {"agree": 5, "disagree": 0}, "on_each_pair's_order": {"agree": 10, "disagree": 0}, "mean_difference": 0.394, "mean_absolute_difference_as_percent_of_the_mean_size": 10.0, "mean_absolute_difference_in_changes_between_members_as_percent_of_their_mean_size": 1.4}, "RPBE against r²SCAN+rVV10": {"on_each_member's_sign": {"agree": 5, "disagree": 0}, "on_each_pair's_order": {"agree": 10, "disagree": 0}, "mean_difference": -0.48, "mean_absolute_difference_as_percent_of_the_mean_size": 12.1, "mean_absolute_difference_in_changes_between_members_as_percent_of_their_mean_size": 14.8}}}]}